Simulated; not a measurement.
{"formula": "Y8As3TeSe4", "space_group": "R-3m", "property": "Bader charges", "method": {"name": "r²SCAN+rVV10, with Bader's analysis of the density", "program": "our DFT code", "known_error": "In our tests on over 100 crystals, our DFT code's and VASP's mean charges of an element differed by 0.01 e in the median, and by about 0.3 e at most, in perchlorates, where our DFT code's match a calculation with all the electrons."}, "notes": ["Sites are numbered by element in the order of the structure's list, and are given only where an element's atoms differ by 0.05 e or more.", "A Bader charge is not an oxidation state: in a salt it's usually smaller, and in an alloy it also counts how the atoms share the space.", "Our own script averages the atoms' charges, and gives any maximum of the density on a bond between two like atoms of a non-metal or metalloid to those atoms.", "Electrons between the atoms, as in an electride, count as an atom's unless the density has a maximum there.", "The values leave out spin–orbit coupling."], "structure": {"cell": {"a": 8.253, "c": 20.071}, "sites": [["Y", "6c", 0, 0, 0.2458], ["Y", "18h", 0.1572, 0.8428, 0.084], ["As", "9d", 0.5, 0, 0.5], ["Te", "3b", 0, 0, 0.5], ["Se", "3a", 0, 0, 0], ["Se", "9e", 0.5, 0, 0]], "relaxed_in": "r²SCAN+rVV10", "starting_structure": "a calculated one from the Alexandria database"}, "values": {"mean_charges_e": {"Y": 1.73, "As": -2.0, "Te": -1.49, "Se": -1.59}, "charges_of_unlike_sites_e": {"Y1": 1.78, "Y2": 1.72, "Se1": -1.72, "Se2": -1.55}, "mean_basin_volumes_Å3": {"Y": 16.0, "As": 33.2, "Te": 37.5, "Se": 32.4}}, "ground_state": {"method": "r²SCAN+rVV10", "program": "our DFT code", "energy_above_hull_meV_per_atom": 22, "magnetic_order": "none"}, "run_times": {"this_property": ["Our DFT code, r²SCAN+rVV10 single point with Bader charges (16 atoms, 8×8×8 k-mesh): 34 s on 16 vCPUs (AMD EPYC)."]}}